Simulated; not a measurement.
{"formula": "CaGeO3", "space_group": "I4_1/a", "property": "point defect", "of": {"defect": "Ca vacancy", "site": ["Ca", "16f", 0.1244, 0.0034, 0.2473]}, "method": {"name": "HSE06 supercell at one k-point, with the atoms held where r²SCAN left them after a search in PBEsol, and corrected for its size", "program": "VASP 6.6.1, with our DFT code for the band gap and the permittivities, and pydefect 0.10.1 for the correction", "known_error": "This sort of defect wasn't checked systematically, but donors' levels deeper than 0.1 eV were 0.3 eV from measured ones on average, and anion vacancies' 0.5 eV; it binds localised holes less deeply than our study in r²SCAN, by up to 2 eV in the widest gaps."}, "notes": ["The remaining notes are on the crystal's structure and ground state.", "The measured crystal that matches it was made under high pressure, and may be only metastable at normal pressure.", "The gap in r²SCAN is typically 20 to 30% too narrow, by our tests."], "caution": "Some of these results are doubtful; see the notes after them.", "structure": {"origin_choice": 2, "cell": {"a": 12.519, "c": 12.363}, "sites": [["Ca", "8c", 0, 0, 0], ["Ca", "8e", 0, 0.25, 0.373], ["Ca", "16f", 0.1244, 0.0034, 0.2473], ["Ge", "4a", 0, 0.25, 0.125], ["Ge", "4b", 0, 0.25, 0.625], ["Ge", "8d", 0, 0, 0.5], ["Ge", "16f", 0.1266, 0.0148, 0.7429], ["O", "16f", 0.0305, 0.0666, 0.8292], ["O", "16f", 0.0406, 0.1468, 0.5346], ["O", "16f", 0.0423, 0.4569, 0.3606], ["O", "16f", 0.0677, 0.3332, 0.0331], ["O", "16f", 0.1391, 0.4739, 0.5563], ["O", "16f", 0.1717, 0.0384, 0.0503]], "relaxed_in": "r²SCAN", "starting_structure": "a measured one from the Crystallography Open Database"}, "values": {"stable_charges": null, "transition_levels": null}, "ground_state": {"method": "r²SCAN", "program": "our DFT code", "energy_above_hull_meV_per_atom": 0, "magnetic_order": "none"}, "notes_on_the_results": {"notes": ["Charges from +4 to −2 were calculated, in a supercell of 80 atoms whose images lie 10.8 Å apart. There, at one mean-value k-point, away from Γ, VASP relaxed 62 defect structures with PBEsol, and then, with r²SCAN, the best at each charge that the defect held. A relaxation stops, often at its first step in the second functional, once it is predicted to gain under 4 meV more in the first or 8 meV in the second, and that gain is counted. One that runs out of steps may have up to 50 meV left. The size correction (after Kumagai and Oba) uses a static permittivity of 10.0 to 10.4 by axis. Of three sites it is on the one that is lowest at a charge of −2, by 0.12 and 0.36 eV in PBEsol. Its other charges were started only there, and on another site its levels may differ.", "VASP then ran HSE06 on seven of the defect's structures and on the perfect cell, with the atoms held. Those are the states that were stable in r²SCAN or might become so, and the hybrid hasn't tested any other charge. The valence-band top is the perfect cell's highest level, moved by r²SCAN's step from its k-point to the true top, and the gap of 4.6 eV is HSE06's by our DFT code.", "Its levels in HSE06 aren't settled, since not every run finished soundly.", "Counting from the valence-band top, the study from r²SCAN's energies, in the same gap, has (+2/+1) at 0.56 eV; (+1/0) at 0.94 eV; (0/−1) unsettled at 1.04 eV; (−1/−2) at 2.10 eV. That study's energy at a charge of −1 isn't plain r²SCAN's, whose self-interaction tends to spread a carrier. The trapped hole's energy is taken from its orbital, as calculated in the same structure without that carrier.", "These further numbers aren't settled. By HSE06's own states, at +4, +2, +1, 0, −1 and −2, (+2/+1) lies 0.70 eV above the valence-band top, (+1/0) lies 0.93 eV above the valence-band top, the metastable (−1/−2) lies 1.48 eV above the valence-band top and (0/−2) lies 1.67 eV above the valence-band top."]}, "run_times": {"this_property": ["Our DFT code, r²SCAN single point (80 atoms, 16 k-points): 16 s on 16 vCPUs (AMD EPYC).", "Our DFT code, HSE06 single point (80 atoms, 4 k-points): 3.2 min on 32 vCPUs (AMD EPYC).", "Our DFT code, r²SCAN single point with band energies (80 atoms, 3×3×3 k-mesh, bands at 4 k-points): 24 s on 16 vCPUs (AMD EPYC).", "Our DFT code, r²SCAN DFPT Γ-point phonons, permittivity and Born charges with their ground state (80 atoms, 16 k-points, further k-points of its own for the field's response): 5.7 min on 16 vCPUs (AMD EPYC).", "pydefect, finite-size charge corrections, 59 runs: 2 to 3 s each on 4 vCPUs, summing to 2.0 min.", "Its runs, timed or not, include those on the perfect crystal, and the semilocal search for the defect's structures."]}}